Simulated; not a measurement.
{"formula": "FePt5P", "space_group": "P4/mmm", "property": "magnetocrystalline anisotropy and orbital moments", "method": {"name": "r²SCAN with spin–orbit coupling, in the projected form, by second variation, summed by tetrahedra", "program": "dft", "known_error": "On 20 ferromagnetic metals in our tests, given their measured structures and orders, it had the measured easy direction for 16 and the anisotropy constant within a factor of two for 10, but another order can reverse its sign. r²SCAN has no unique form for spins that can tilt. On 60 random magnets with small cells, in the DFT code but with smearing, older PAW data and coarser k-meshes, the spin–orbit part in its multicollinear form, which we trust less, differed from the projected form's by a median of 21%, and had the other sign for 6. In the projected form, second variation came within 10% of self-consistent runs for 56 of the 58 of those that had both."}, "notes": ["In the calculated order, spins are opposed in half of the Fe–Fe pairs at 3.91 Å and in all at 5.53 Å. The real crystal's pattern can be another.", "With so heavy an element, second variation can be a third off a self-consistent result.", "The anisotropy is for 0 K, and includes the dipolar energy. We haven't tested the orbital moments against measurements.", "An element's sites are numbered as they come in the structure.", "The remaining notes are on the crystal's structure and ground state.", "r²SCAN can give a metal moments that are too large, or that the real one lacks, and can choose the wrong order."], "structure": {"cell": {"a": 3.907, "c": 6.854}, "sites": [["Fe", "1a", 0, 0, 0], ["Pt", "1c", 0.5, 0.5, 0], ["Pt", "4i", 0, 0.5, 0.2879], ["P", "1d", 0.5, 0.5, 0.5]], "relaxed_in": "r²SCAN", "starting_structure": "a calculated one, made by putting other elements into a structure from the Materials Project or the Crystallography Open Database and relaxing it with the learned potential PET-OMat"}, "values": {"anisotropy_constant_MJ_per_m3": 0.62, "anisotropy_energy_meV_per_magnetic_atom": 0.4, "easy_axis": "c", "hard_axis": "b", "direction_is_clear_of_the_k_point_error": true, "orbital_moments_μB": {"spins along c": {"Fe": 0.006, "Pt2": 0.02}, "spins along a": {"Fe": 0.044, "Pt2": 0.018}}}, "ground_state": {"method": "r²SCAN", "program": "dft", "energy_above_hull_meV_per_atom": 0, "magnetic_order": "antiferromagnetic"}, "notes_on_the_results": {"notes": ["Spin–orbit coupling is added to the collinear state by second variation. In r²SCAN the spin moments within atomic spheres are Fe ±3.69; Pt2 ±0.09 and 0.00 μB.", "The easiest direction is c. Spins along a cost 0.40 meV per magnetic atom more, and along b, the hardest, 1.84. The barrier between the first two is K = 0.62 MJ/m³, to within about 0.17 from the k-points and how they are summed. The order has less symmetry than the crystal, and this is for the domain whose spins are reversed by the shortest step along b and kept by that along a.", "In meV per magnetic atom, the energy along a less that along c is made of +0.64 from spin–orbit coupling in second variation with smearing, −0.22 from removing the smearing and −0.02 from the dipolar fields between the atoms (without a sample's shape). Half the change in each element's spin–orbit energy is Fe −0.87, Pt +2.28, P +0.00. That splits what two elements cause together equally between them, and would add up to the first part if second order were exact. Here the shares add up to +1.41, which is far from it, so they are at best a rough guide to which element causes the anisotropy.", "Orbital moments are means over a site's atoms, projected on orthogonalised (Löwdin) atomic orbitals, in second variation, and positive where parallel to the atom's spin.", "The dipolar part is summed over the spin density of the run without spin–orbit coupling. It leaves out each atom's field on itself, taking an atom to be all the points that lie nearest to it.", "In its projected form, r²SCAN sees the spin density only along the direction that is being tested, so a tilt of the spins away from that direction has no exchange field.", "By the DFT code's own check, second variation's spin–orbit part may be off even in sign, through terms of higher order in the coupling or too coarse a k-mesh.", "The finest k-mesh has 6,750 points. The directions' energies are summed on it by tetrahedra, which have no smearing but converge more slowly with the k-mesh. The density, the spin and orbital moments and the elements' shares have a Gaussian smearing of 0.1 eV. The PAW data and the cutoff, of 627 eV, are the defaults of the DFT code."]}, "run_times": {"this_property": ["r²SCAN single point (14 atoms, 250 k-points, spin-polarised): 39 s on 8 vCPUs (Intel Xeon).", "NumPy and SciPy, dipolar sum over the spin density: 5 s on 8 vCPUs (Intel Xeon).", "r²SCAN single point with force-theorem magnetic anisotropy, continued from the converged state, 2 runs (14 atoms, 250 k-points, spin-polarised): 5.5 min (2,000-point k-mesh for the non-self-consistent bands) and 14 min (6,750-point k-mesh for the non-self-consistent bands) on 8 vCPUs (Intel Xeon).", "Together these used 2.7 vCPU-hours."]}}